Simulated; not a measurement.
{"formula": "SrPuCl4", "space_group": "C2/c", "property": "magnetic ground state among collinear orders", "method": {"name": "r²SCAN+U (U = 1 eV on Pu)", "program": "dft", "known_error": "Our tests don't give its error for the magnetic order of a compound of Np or Pu, and it can choose the wrong order, or give one to a crystal that really has none."}, "notes": ["The moments are spins alone, and a site's is that within a sphere whose radius is about 0.4 of its atom's shortest bond.", "The values with spin–orbit coupling rest on a further run, with no atom moved and the spins started along c. All the others leave it out. A small change in an actinide's spin doesn't show that the coupling matters little.", "In our tests, r²SCAN+U put plutonium's dihalides, Pu₂Cl₅ and Pu₂Br₅ 40 to 110 meV per atom below mixtures of the metal and the trihalide. That is doubtful, since a study of the phase diagram of Pu and PuCl₃ found no lower chloride (Los Alamos report LADC-5728).", "The moments on plutonium are the spins alone, without the orbital moment, which opposes the spin and is usually as large or larger. The real moments on plutonium, and their order, may be quite different, or they may vanish. With five 5f electrons plutonium's real moment is about 1 μB at most, and with six it is zero, so a larger spin here doesn't mean a larger real moment.", "The ground state's two gaps alone don't show whether spin–orbit coupling has inverted the bands.", "With spin–orbit coupling a gap in r²SCAN+U is usually too narrow, unless the bands are inverted, so it needn't be nearer the real one than the gap without."], "caution": "Some of these results are doubtful; see the notes after them.", "structure": {"cell": {"a": 9.147, "b": 12.998, "c": 6.725, "beta": 124.44}, "sites": [["Sr", "4e", 0, 0.1367, 0.25], ["Pu", "4e", 0, 0.5047, 0.25], ["Cl", "8f", 0.1179, 0.3227, 0.5746], ["Cl", "8f", 0.1944, 0.057, 0.7563]], "relaxed_in": "r²SCAN+U (U = 1 eV on Pu)", "starting_structure": "a calculated one, made by putting other elements into a structure from the Materials Project or the Crystallography Open Database and relaxing it with the learned potential PET-OMat"}, "values": {"magnetic_order": "ferromagnetic", "kind_of_order_is_decided_in_this_method": false, "net_moment_μB_per_formula_unit": 6.0, "magnetisation_T": 0.42, "site_moments_μB": {"Pu": 5.4}, "with_spin_orbit": {"sizes_of_spin_moments_μB": {"Pu": 5.25}, "net_spin_moment_μB_per_formula_unit": 5.88}, "without_it_on_the_same_k_points": {"sizes_of_spin_moments_μB": {"Pu": 5.4}, "net_spin_moment_μB_per_formula_unit": 6.0}, "list_of_orders": [{"order": "parallel spins", "energy_meV_per_magnetic_atom": 0}, {"order": "spins opposed in none of the Pu–Pu pairs at 3.36 Å and all at 7.45 Å", "energy_meV_per_magnetic_atom": 0.2}, {"order": "spins opposed in none of the Pu–Pu pairs at 3.36 Å and half at 7.45 Å", "energy_meV_per_magnetic_atom": 0.2}, {"order": "spins opposed in half of the Pu–Pu pairs at 3.36 Å and all at 7.45 Å", "energy_meV_per_magnetic_atom": 234}, {"order": "spins opposed in all of the Pu–Pu pairs at 3.36 Å and half at 7.45 Å", "energy_meV_per_magnetic_atom": 320}]}, "ground_state": {"method": "r²SCAN+U", "program": "dft", "energy_above_hull_meV_per_atom": 0}, "notes_on_the_results": {"notes": ["By their coarse meshes of k-points, the list's energies can be several meV off.", "The lowest calculated mixture of competing phases rests on the fitted energy of Pu, with which that metal's compounds can be off by 1 eV for each of its atoms. Alloys and other metal-rich compounds of Pu are left out in r²SCAN+U, and one of them might lower the mixture.", "The magnetic order is undecided, since the lowest states are too close to rank with confidence. One of them has opposed spins and no net moment, and the values are for another.", "This is the lowest state found from nine collinear starts. The list's distances and energies, per Pu, are from rougher runs with fewer k-points, on the structure relaxed from parallel spins. With the full k-points, and relaxed only where that promised a gain, the best other state lies 0.2 meV per Pu higher. The list leaves out further states, from +235 up.", "The electrons with a U may settle in several states, and this is the lowest that a search found in this cell."]}}